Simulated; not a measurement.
{"material": "amorphous Nd₀.₉Si₀.₁O₁.₅₅ on GaN", "family": "amorphous insulators on GaN and silicon carbide", "design": {"channel": "GaN", "host": "Nd", "guest": "Si", "share": 0.1, "nitrogen": 0}, "what": "band alignment of amorphous Nd₀.₉Si₀.₁O₁.₅₅ on GaN(0001)", "method": "The line-up is the mean of 10 stacks in r²SCAN, and the insulator's edges are the median of 6 vibrating cells in dielectric-dependent PBE0. All were quenched with the learned potential PET-MAD. The channel's edges are HSE06's, with spin–orbit coupling. The code is our DFT code, but for the channel's lattice and spin–orbit shift and the permittivity, which are VASP's. The interfaces are abrupt, with no interlayer. A stack has a gap if r²SCAN gives it over 0.3 eV at its one k-point. The others are averaged in, and the barriers are unsound if they are the majority. The optical permittivity is from r²SCAN in VASP.", "check_against_measurements": {"summary": "Barriers for holes were compared with 18 photoemission values from three groups, mostly of simple oxides on GaN. A change of insulator within one group's values was 0.63 eV off, against 1.03 eV for predicting no change, but among the metal oxides alone it was hardly better than predicting no change. Barriers for electrons failed the same check (1.6 eV off, no better than no change), and oxynitrides, the interface's own dipole and the other properties are unchecked.", "properties": {"barrier for holes": {"bar": "missed, with an error in a change of 0.63 eV, where 0.5 was allowed and predicting no change gives 1.03", "least_change_taken_as_resolved": "0.65 eV"}}, "failed": {"barrier for electrons": "an error in a change of 1.63 eV, against a bar of 0.50 and 1.60 for predicting no change"}}, "known_limit": "Against 12 measured cases on GaN and SiC, ten of this method's conduction edges were within about 0.8 eV, as often high as low. MgO's was about 3 eV too low, and that of an oxide of Al and Ti 1.5 eV too high. So a change in the barrier for electrons between insulators was no better than predicting none. Where our DFT code holds a lanthanide's 4f shell in the core, it uses pslibrary's PAW files with an added f projector. That projector was set by agreement with VASP, so a repeat in VASP isn't wholly independent.", "caveats": ["The learned potential treated Nd as La. DFT has Nd with its 4f shell in the core, so the edges leave out any 4f levels.", "By our own rule, a cell is partly crystallised if its cations' strongest Bragg peak is over half a perfect crystal's. Glassy ones have 0.15 to 0.4 of it, and some lie between.", "The hybrid's gaps of these glasses can miss those of real films by about 2 eV either way. Silica's is 9.9 eV against a measured 8.9 (Afanas'ev and Stesmans, 2000), and MgO's barriers on GaN are 2.3 eV for holes and 0.1 for electrons, against a measured 1.2 and 2.8 (Supardan and colleagues, 2019)."], "percent_of_stacks_with_a_gap": 100.0, "channel_gap_ev": 3.154, "values": {"electron_barrier_ev": 1.884, "hole_barrier_ev": 0.253, "insulator_gap_ev": 5.291, "density_g_cm3": 6.314, "optical_permittivity": 3.924}, "standard_errors_of_sampling": {"electron_barrier_ev": 0.156, "hole_barrier_ev": 0.154, "insulator_gap_ev": 0.088, "density_g_cm3": 0.025, "optical_permittivity": 0.025}, "partly_crystallised_but_counted_with_the_rest": {"stacks": "1 of 10", "cells_of_the_glass": "0 of 6"}, "definitions": "The barrier for holes is the channel's valence edge less the insulator's, and that for electrons is the insulator's conduction edge less the channel's. By our own rule, the glass's valence edge passes over one filled level for every 20 anions, which in oxides usually puts it 0.2 to 0.7 eV under the highest, and with nitrogen can put it further. Its conduction edge passes over up to as many empty levels that are spread over fewer than ten atoms.", "run_times": ["r²SCAN and HSE06 on the channel's crystal in our DFT code (4 atoms): 11 s on 16 vCPUs (Intel Xeon).", "melt, quench and vibrations of the glass with PET-MAD, 6 runs (97 atoms): 2,297 to 3,322 s each on 4 vCPUs (AMD EPYC).", "r²SCAN relaxation of the glass in our DFT code, 6 runs (97 atoms): 269 to 788 s each on 16 vCPUs (Intel Xeon).", "levels of the glass in our DFT code, once with HSE06 and twice with dielectric-dependent PBE0, 6 runs (97 atoms): 354 to 674 s each on 16 vCPUs (Intel Xeon).", "melt and quench of the insulator on the channel with PET-MAD, 10 runs (279 atoms): 1,305 to 2,362 s each on 16 vCPUs (AMD EPYC).", "r²SCAN relaxation of the stack in our DFT code, 10 runs (369 atoms): 672 to 2,217 s each on 16 vCPUs (Intel Xeon)."]}